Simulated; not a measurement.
{"formula": "La2NiPdGe4", "space_group": "Amm2", "property": "Bader charges", "method": {"name": "r²SCAN, with Bader's analysis of the density", "program": "our DFT code", "known_error": "In our tests on over 100 crystals, our DFT code's and VASP's mean charges of an element differed by 0.01 e in the median, and by about 0.3 e at most, in perchlorates, where our DFT code's match a calculation with all the electrons."}, "notes": ["Sites are numbered by element in the order of the structure's list, and are given only where an element's atoms differ by 0.05 e or more.", "A Bader charge is not an oxidation state: in a salt it's usually smaller, and in an alloy it also counts how the atoms share the space.", "Our own script averages the atoms' charges, and gives any maximum of the density on a bond between two like atoms of a non-metal or metalloid to those atoms.", "Electrons between the atoms, as in an electride, count as an atom's unless the density has a maximum there."], "values": {"mean_charges_e": {"La": 1.54, "Ni": -0.44, "Pd": -0.84, "Ge": -0.45}, "charges_of_unlike_sites_e": {"Ge1": -0.16, "Ge2": -0.74, "Ge3": -0.72, "Ge4": -0.17}, "mean_basin_volumes_Å3": {"La": 22.1, "Ni": 14.7, "Pd": 20.0, "Ge": 20.8}}, "structure": {"cell": {"a": 4.316, "b": 4.369, "c": 17.174}, "sites": [["La", "2a", 0, 0, 0], ["La", "2b", 0.5, 0, 0.2159], ["Ni", "2a", 0, 0, 0.7893], ["Pd", "2b", 0.5, 0, 0.4276], ["Ge", "2a", 0, 0, 0.3525], ["Ge", "2a", 0, 0, 0.6521], ["Ge", "2b", 0.5, 0, 0.5715], ["Ge", "2b", 0.5, 0, 0.8523]], "relaxed_in": "r²SCAN", "starting_structure": "a calculated one from the Open Quantum Materials Database"}, "ground_state": {"method": "r²SCAN", "program": "our DFT code", "energy_above_hull_meV_per_atom": 2, "magnetic_order": "none"}, "run_times": {"this_property": ["Our DFT code, r²SCAN single point with Bader charges (8 atoms, 512 k-points): 52 s on 4 vCPUs (Intel Xeon)."]}}